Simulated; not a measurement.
{"material": "amorphous Hf₀.₈Mg₀.₂O₁.₈ on GaN", "family": "amorphous insulators on GaN and silicon carbide", "design": {"channel": "GaN", "host": "Hf", "guest": "Mg", "share": 0.2, "nitrogen": 0}, "what": "one periodic stack of amorphous Hf₀.₈Mg₀.₂O₁.₈ and GaN(0001), with two interfaces", "formula": "Ga120Hf32Mg8H18N120O81", "method": "Quenched from the melt with the learned potential PET-MAD, and partly relaxed in r²SCAN with the channel's inner planes held. The barriers use this stack's line-up, HSE06 edges for the channel, and dielectric-dependent PBE0 edges for the vibrating glass. The channel is two mirrored halves, whose backs are capped with hydrogen and face each other across a gap.", "check_against_measurements": {"summary": "Barriers for holes were compared with 18 photoemission values from three groups, mostly of simple oxides on GaN. A change of insulator within one group's values was 0.63 eV off, against 1.03 eV for predicting no change, but among the metal oxides alone it was hardly better than predicting no change. Barriers for electrons failed the same check (1.6 eV off, no better than no change), and oxynitrides, the interface's own dipole and the other properties are unchecked.", "properties": {"barrier for holes": {"bar": "missed, with an error in a change of 0.63 eV, where 0.5 was allowed and predicting no change gives 1.03", "least_change_taken_as_resolved": "0.65 eV"}}, "failed": {"barrier for electrons": "an error in a change of 1.63 eV, against a bar of 0.50 and 1.60 for predicting no change"}}, "caveats": ["The hybrid's gaps of these glasses can miss those of real films by about 2 eV either way. Silica's is 9.9 eV against a measured 8.9 (Afanas'ev and Stesmans, 2000), and MgO's barriers on GaN are 2.3 eV for holes and 0.1 for electrons, against a measured 1.2 and 2.8 (Supardan and colleagues, 2019)."], "caution": "Some of these results are doubtful; see the notes after them.", "against_photoemission": "This very pair wasn't compared. In the check's HfO₂ on GaN, the barrier for holes is 0.31 eV above the median of 2 series of measurements (whose values span 1.3 eV). This design may miss by another amount.", "quench_ps": 13.8, "barriers_ev": {"electrons": 2.177, "holes": 0.858}, "r2scan_gap_at_one_k_point_ev": 1.757, "largest_force_left_ev_angstrom": 0.1, "structure_from_learned_potential": {"lattice_angstrom": [[9.567, 5.524, 0.0], [-9.567, 5.524, 0.0], [0.0, 0.0, 46.214]], "sites_fractional": [["Ga", 0.0006, 0.5021, 0.6066], ["Ga", 0.1648, 0.8334, 0.6087], ["Ga", 0.9947, 0.9987, 0.6079], ["Ga", 0.162, 0.3296, 0.609], ["Ga", 0.3314, 0.669, 0.6076], ["Ga", 0.3271, 0.1641, 0.6073], ["Ga", 0.499, 0.5001, 0.5995], ["Ga", 0.6618, 0.8333, 0.606], ["Ga", 0.4972, 0.0013, 0.6071], ["Ga", 0.6617, 0.3294, 0.6049], ["Ga", 0.8345, 0.6675, 0.6067], ["Ga", 0.8316, 0.1647, 0.6056], ["N", 0.1652, 0.6673, 0.5931], ["N", 0.329, 0.9992, 0.5932], ["N", 0.1617, 0.166, 0.5938], ["N", 0.33, 0.4989, 0.5943], ["N", 0.4953, 0.8332, 0.5931], ["N", 0.4961, 0.3318, 0.5923], ["N", 0.667, 0.666, 0.5924], ["N", 0.8293, 0.9982, 0.5923], ["N", 0.6641, 0.1641, 0.5922], ["N", 0.8311, 0.4989, 0.5935], ["N", 0.0002, 0.8348, 0.5935], ["N", 0.0003, 0.3352, 0.5931], ["Ga", 0.1664, 0.6674, 0.5511], ["Ga", 0.3324, 0.9993, 0.5512], ["Ga", 0.1656, 0.1664, 0.5515], ["Ga", 0.3305, 0.4998, 0.5506], ["Ga", 0.4993, 0.8336, 0.5509], ["Ga", 0.4991, 0.3312, 0.5497], ["Ga", 0.6687, 0.6684, 0.5499], ["Ga", 0.8335, 0.0001, 0.5506], ["Ga", 0.6663, 0.1653, 0.5504], ["Ga", 0.8337, 0.5003, 0.5509], ["Ga", 0.0011, 0.8344, 0.5513], ["Ga", 0.0002, 0.3336, 0.551], ["N", 0.0, 0.5, 0.5371], ["N", 0.1667, 0.8333, 0.5371], ["N", 0.0, 0.0, 0.5371], ["N", 0.1667, 0.3333, 0.5371], ["N", 0.3333, 0.6667, 0.5371], ["N", 0.3333, 0.1667, 0.5371], ["N", 0.5, 0.5, 0.5371], ["N", 0.6667, 0.8333, 0.5371], ["N", 0.5, 0.0, 0.5371], ["N", 0.6667, 0.3333, 0.5371], ["N", 0.8333, 0.6667, 0.5371], ["N", 0.8333, 0.1667, 0.5371], ["Ga", 0.0, 0.5, 0.4947], ["Ga", 0.1667, 0.8333, 0.4947], ["Ga", 0.0, 0.0, 0.4947], ["Ga", 0.1667, 0.3333, 0.4947], ["Ga", 0.3333, 0.6667, 0.4947], ["Ga", 0.3333, 0.1667, 0.4947], ["Ga", 0.5, 0.5, 0.4947], ["Ga", 0.6667, 0.8333, 0.4947], ["Ga", 0.5, 0.0, 0.4947], ["Ga", 0.6667, 0.3333, 0.4947], ["Ga", 0.8333, 0.6667, 0.4947], ["Ga", 0.8333, 0.1667, 0.4947], ["N", 0.1667, 0.6667, 0.4809], ["N", 0.3333, 1.0, 0.4809], ["N", 0.1667, 0.1667, 0.4809], ["N", 0.3333, 0.5, 0.4809], ["N", 0.5, 0.8333, 0.4809], ["N", 0.5, 0.3333, 0.4809], ["N", 0.6667, 0.6667, 0.4809], ["N", 0.8333, 1.0, 0.4809], ["N", 0.6667, 0.1667, 0.4809], ["N", 0.8333, 0.5, 0.4809], ["N", 0.0, 0.8333, 0.4809], ["N", 1.0, 0.3333, 0.4809], ["Ga", 0.1667, 0.6667, 0.4385], ["Ga", 0.3333, 1.0, 0.4385], ["Ga", 0.1667, 0.1667, 0.4385], ["Ga", 0.3333, 0.5, 0.4385], ["Ga", 0.5, 0.8333, 0.4385], ["Ga", 0.5, 0.3333, 0.4385], ["Ga", 0.6667, 0.6667, 0.4385], ["Ga", 0.8333, 1.0, 0.4385], ["Ga", 0.6667, 0.1667, 0.4385], ["Ga", 0.8333, 0.5, 0.4385], ["Ga", 0.0, 0.8333, 0.4385], ["Ga", 1.0, 0.3333, 0.4385], ["N", 0.0, 0.5, 0.4247], ["N", 0.1667, 0.8333, 0.4247], ["N", 0.0, 0.0, 0.4247], ["N", 0.1667, 0.3333, 0.4247], ["N", 0.3333, 0.6667, 0.4247], ["N", 0.3333, 0.1667, 0.4247], ["N", 0.5, 0.5, 0.4247], ["N", 0.6667, 0.8333, 0.4247], ["N", 0.5, 0.0, 0.4247], ["N", 0.6667, 0.3333, 0.4247], ["N", 0.8333, 0.6667, 0.4247], ["N", 0.8333, 0.1667, 0.4247], ["Ga", 0.0, 0.5, 0.3823], ["Ga", 0.1667, 0.8333, 0.3823], ["Ga", 0.0, 0.0, 0.3823], ["Ga", 0.1667, 0.3333, 0.3823], ["Ga", 0.3333, 0.6667, 0.3823], ["Ga", 0.3333, 0.1667, 0.3823], ["Ga", 0.5, 0.5, 0.3823], ["Ga", 0.6667, 0.8333, 0.3823], ["Ga", 0.5, 0.0, 0.3823], ["Ga", 0.6667, 0.3333, 0.3823], ["Ga", 0.8333, 0.6667, 0.3823], ["Ga", 0.8333, 0.1667, 0.3823], ["N", 0.1667, 0.6667, 0.3685], ["N", 0.3333, 1.0, 0.3685], ["N", 0.1667, 0.1667, 0.3685], ["N", 0.3333, 0.5, 0.3685], ["N", 0.5, 0.8333, 0.3685], ["N", 0.5, 0.3333, 0.3685], ["N", 0.6667, 0.6667, 0.3685], ["N", 0.8333, 1.0, 0.3685], ["N", 0.6667, 0.1667, 0.3685], ["N", 0.8333, 0.5, 0.3685], ["N", 0.0, 0.8333, 0.3685], ["N", 1.0, 0.3333, 0.3685], ["H", 0.3333, 1.0, 0.3464], ["H", 0.1667, 0.1667, 0.3464], ["H", 0.3333, 0.5, 0.3464], ["H", 0.5, 0.8333, 0.3464], ["H", 0.6667, 0.6667, 0.3464], ["H", 0.6667, 0.1667, 0.3464], ["H", 0.8333, 0.5, 0.3464], ["H", 0.0, 0.8333, 0.3464], ["H", 1.0, 0.3333, 0.3464], ["Ga", 0.002, 0.5019, 0.9997], ["Ga", 0.1677, 0.8342, 0.0], ["Ga", 0.0021, 0.0018, 0.0007], ["Ga", 0.1627, 0.3317, 0.9967], ["Ga", 0.3338, 0.6672, 0.0007], ["Ga", 0.3335, 0.1672, 0.9996], ["Ga", 0.4968, 0.4974, 0.0012], ["Ga", 0.6672, 0.835, 0.0012], ["Ga", 0.5, 0.0011, 0.9999], ["Ga", 0.6666, 0.3341, 0.0006], ["Ga", 0.8337, 0.6677, 0.0002], ["Ga", 0.8351, 0.1699, 0.0015], ["N", 0.166, 0.6683, 0.0142], ["N", 0.3324, 0.9999, 0.0137], ["N", 0.1676, 0.1675, 0.0134], ["N", 0.3306, 0.4979, 0.0133], ["N", 0.5016, 0.8356, 0.0139], ["N", 0.5002, 0.3328, 0.0142], ["N", 0.6661, 0.6662, 0.0138], ["N", 0.8349, 0.0018, 0.0141], ["N", 0.6669, 0.1681, 0.0142], ["N", 0.834, 0.5017, 0.0134], ["N", 0.0001, 0.8332, 0.0136], ["N", 0.9993, 0.3362, 0.014], ["Ga", 0.1663, 0.6669, 0.0562], ["Ga", 0.3332, 0.0001, 0.0559], ["Ga", 0.1672, 0.1676, 0.0556], ["Ga", 0.3321, 0.499, 0.0557], ["Ga", 0.5001, 0.8339, 0.0562], ["Ga", 0.5, 0.3329, 0.0563], ["Ga", 0.6668, 0.6664, 0.0563], ["Ga", 0.8338, 0.0004, 0.0564], ["Ga", 0.6666, 0.1668, 0.0563], ["Ga", 0.8338, 0.5001, 0.056], ["Ga", 0.0003, 0.8333, 0.0561], ["Ga", 0.0007, 0.3341, 0.056], ["N", 0.0, 0.5, 0.07], ["N", 0.1667, 0.8333, 0.07], ["N", 0.0, 0.0, 0.07], ["N", 0.1667, 0.3333, 0.07], ["N", 0.3333, 0.6667, 0.07], ["N", 0.3333, 0.1667, 0.07], ["N", 0.5, 0.5, 0.07], ["N", 0.6667, 0.8333, 0.07], ["N", 0.5, 0.0, 0.07], ["N", 0.6667, 0.3333, 0.07], ["N", 0.8333, 0.6667, 0.07], ["N", 0.8333, 0.1667, 0.07], ["Ga", 0.0, 0.5, 0.1124], ["Ga", 0.1667, 0.8333, 0.1124], ["Ga", 0.0, 0.0, 0.1124], ["Ga", 0.1667, 0.3333, 0.1124], ["Ga", 0.3333, 0.6667, 0.1124], ["Ga", 0.3333, 0.1667, 0.1124], ["Ga", 0.5, 0.5, 0.1124], ["Ga", 0.6667, 0.8333, 0.1124], ["Ga", 0.5, 0.0, 0.1124], ["Ga", 0.6667, 0.3333, 0.1124], ["Ga", 0.8333, 0.6667, 0.1124], ["Ga", 0.8333, 0.1667, 0.1124], ["N", 0.1667, 0.6667, 0.1262], ["N", 0.3333, 1.0, 0.1262], ["N", 0.1667, 0.1667, 0.1262], ["N", 0.3333, 0.5, 0.1262], ["N", 0.5, 0.8333, 0.1262], ["N", 0.5, 0.3333, 0.1262], ["N", 0.6667, 0.6667, 0.1262], ["N", 0.8333, 1.0, 0.1262], ["N", 0.6667, 0.1667, 0.1262], ["N", 0.8333, 0.5, 0.1262], ["N", 0.0, 0.8333, 0.1262], ["N", 1.0, 0.3333, 0.1262], ["Ga", 0.1667, 0.6667, 0.1686], ["Ga", 0.3333, 1.0, 0.1686], ["Ga", 0.1667, 0.1667, 0.1686], ["Ga", 0.3333, 0.5, 0.1686], ["Ga", 0.5, 0.8333, 0.1686], ["Ga", 0.5, 0.3333, 0.1686], ["Ga", 0.6667, 0.6667, 0.1686], ["Ga", 0.8333, 1.0, 0.1686], ["Ga", 0.6667, 0.1667, 0.1686], ["Ga", 0.8333, 0.5, 0.1686], ["Ga", 0.0, 0.8333, 0.1686], ["Ga", 1.0, 0.3333, 0.1686], ["N", 0.0, 0.5, 0.1824], ["N", 0.1667, 0.8333, 0.1824], ["N", 0.0, 0.0, 0.1824], ["N", 0.1667, 0.3333, 0.1824], ["N", 0.3333, 0.6667, 0.1824], ["N", 0.3333, 0.1667, 0.1824], ["N", 0.5, 0.5, 0.1824], ["N", 0.6667, 0.8333, 0.1824], ["N", 0.5, 0.0, 0.1824], ["N", 0.6667, 0.3333, 0.1824], ["N", 0.8333, 0.6667, 0.1824], ["N", 0.8333, 0.1667, 0.1824], ["Ga", 0.0, 0.5, 0.2248], ["Ga", 0.1667, 0.8333, 0.2248], ["Ga", 0.0, 0.0, 0.2248], ["Ga", 0.1667, 0.3333, 0.2248], ["Ga", 0.3333, 0.6667, 0.2248], ["Ga", 0.3333, 0.1667, 0.2248], ["Ga", 0.5, 0.5, 0.2248], ["Ga", 0.6667, 0.8333, 0.2248], ["Ga", 0.5, 0.0, 0.2248], ["Ga", 0.6667, 0.3333, 0.2248], ["Ga", 0.8333, 0.6667, 0.2248], ["Ga", 0.8333, 0.1667, 0.2248], ["N", 0.1667, 0.6667, 0.2386], ["N", 0.3333, 1.0, 0.2386], ["N", 0.1667, 0.1667, 0.2386], ["N", 0.3333, 0.5, 0.2386], ["N", 0.5, 0.8333, 0.2386], ["N", 0.5, 0.3333, 0.2386], ["N", 0.6667, 0.6667, 0.2386], ["N", 0.8333, 1.0, 0.2386], ["N", 0.6667, 0.1667, 0.2386], ["N", 0.8333, 0.5, 0.2386], ["N", 0.0, 0.8333, 0.2386], ["N", 1.0, 0.3333, 0.2386], ["H", 0.3333, 1.0, 0.2607], ["H", 0.1667, 0.1667, 0.2607], ["H", 0.3333, 0.5, 0.2607], ["H", 0.5, 0.8333, 0.2607], ["H", 0.6667, 0.6667, 0.2607], ["H", 0.6667, 0.1667, 0.2607], ["H", 0.8333, 0.5, 0.2607], ["H", 0.0, 0.8333, 0.2607], ["H", 1.0, 0.3333, 0.2607], ["Hf", 0.2352, 0.1093, 0.7603], ["Hf", 0.9336, 0.9263, 0.7316], ["O", 0.709, 0.3755, 0.7476], ["O", 0.8413, 0.1816, 0.7466], ["O", 0.3798, 0.6654, 0.7567], ["O", 0.003, 0.6741, 0.9145], ["O", 0.8491, 0.5626, 0.8004], ["O", 0.4795, 0.0044, 0.6467], ["O", 0.6761, 0.3405, 0.9595], ["O", 0.6634, 0.6675, 0.6978], ["O", 0.9809, 0.1423, 0.9085], ["Hf", 0.4713, 0.3253, 0.9321], ["O", 0.985, 0.5835, 0.7403], ["Hf", 0.7808, 0.0983, 0.787], ["O", 0.0964, 0.9005, 0.7495], ["O", 0.1241, 0.3065, 0.9596], ["Hf", 0.8411, 0.0098, 0.9374], ["O", 0.7425, 0.2493, 0.8041], ["O", 0.5261, 0.3476, 0.6945], ["O", 0.1827, 0.5153, 0.9114], ["O", 0.1561, 0.336, 0.8662], ["O", 0.6638, 0.5015, 0.916], ["Hf", 0.5718, 0.2307, 0.7753], ["O", 0.5729, 0.6248, 0.7977], ["O", 0.6662, 0.9996, 0.9152], ["Hf", 0.3204, 0.4927, 0.8857], ["O", 0.9871, 0.3511, 0.6931], ["Hf", 0.1378, 0.146, 0.8849], ["Mg", 0.6839, 0.0186, 0.7179], ["O", 0.5107, 0.4945, 0.9606], ["Mg", 0.3969, 0.4942, 0.7766], ["Mg", 0.9801, 0.1557, 0.6697], ["Hf", 0.1345, 0.957, 0.8299], ["O", 0.6474, 0.8477, 0.7457], ["O", 0.2981, 0.5485, 0.7066], ["Hf", 0.5254, 0.7193, 0.8337], ["O", 0.1652, 0.6769, 0.6964], ["O", 0.3318, 0.3249, 0.9041], ["Hf", 0.8578, 0.4265, 0.8258], ["Mg", 0.3396, 0.0095, 0.9357], ["O", 0.7067, 0.2027, 0.6997], ["O", 0.1654, 0.8423, 0.9585], ["O", 0.823, 0.7252, 0.7545], ["O", 0.9739, 0.8428, 0.804], ["O", 0.8329, 0.6677, 0.9587], ["O", 0.4232, 0.188, 0.7472], ["Hf", 0.6531, 0.6612, 0.9373], ["O", 0.8959, 0.9955, 0.7711], ["O", 0.2122, 0.1707, 0.8413], ["O", 0.1606, 0.8108, 0.6486], ["O", 0.1663, 0.6914, 0.7817], ["Mg", 0.0488, 0.2335, 0.7579], ["O", 0.151, 0.3344, 0.6492], ["Hf", 0.8783, 0.3683, 0.7293], ["O", 0.0959, 0.1236, 0.7309], ["Mg", 0.8097, 0.8515, 0.8695], ["Mg", 0.5061, 0.8488, 0.7751], ["O", 0.8444, 0.1828, 0.6451], ["O", 0.2667, 0.0408, 0.7971], ["O", 0.2315, 0.2822, 0.7798], ["Hf", 0.1894, 0.6723, 0.9346], ["O", 0.6501, 0.8044, 0.6443], ["O", 0.0744, 0.4162, 0.7484], ["O", 0.1714, 0.0117, 0.9114], ["Hf", 0.9955, 0.6828, 0.6754], ["O", 0.0044, 0.5196, 0.959], ["O", 0.997, 0.5062, 0.6479], ["O", 0.5088, 0.5142, 0.7411], ["O", 0.4994, 0.8461, 0.6998], ["O", 0.007, 0.966, 0.8634], ["O", 0.8505, 0.6853, 0.6467], ["O", 0.3364, 0.8442, 0.912], ["O", 0.2946, 0.5157, 0.813], ["O", 0.7388, 0.7261, 0.8361], ["O", 0.9782, 0.2277, 0.8034], ["O", 0.8414, 0.9874, 0.6983], ["Hf", 0.8021, 0.827, 0.6686], ["O", 0.4224, 0.7987, 0.813], ["Hf", 0.839, 0.4994, 0.9321], ["O", 0.8348, 0.4916, 0.6939], ["O", 0.5069, 0.1789, 0.9142], ["Hf", 0.7764, 0.8002, 0.7915], ["Hf", 0.8125, 0.3216, 0.6664], ["O", 0.3231, 0.6841, 0.9622], ["Hf", 0.4989, 0.8276, 0.8975], ["O", 0.4985, 0.6573, 0.9117], ["Hf", 0.659, 0.1646, 0.9349], ["Hf", 0.6247, 0.5069, 0.8309], ["Hf", 0.1651, 0.3135, 0.8215], ["Hf", 0.1907, 0.6108, 0.7399], ["O", 0.8154, 0.15, 0.9608], ["O", 0.964, 0.994, 0.6469], ["O", 0.4806, 0.5228, 0.8548], ["Hf", 0.4693, 0.1749, 0.6723], ["O", 0.3525, 0.003, 0.695], ["O", 0.5396, 0.3492, 0.8033], ["O", 0.7369, 0.4463, 0.8536], ["O", 0.5044, 0.0282, 0.9608], ["O", 0.3606, 0.6798, 0.8645], ["O", 0.1809, 0.8143, 0.8409], ["Mg", 0.024, 0.3371, 0.9299], ["Hf", 0.2227, 0.6753, 0.824], ["Hf", 0.5111, 0.6854, 0.7209], ["O", 0.9533, 0.8115, 0.697], ["O", 0.5824, 0.0502, 0.7698], ["Hf", 0.3531, 0.8501, 0.6744], ["O", 0.6336, 0.8603, 0.8653], ["O", 0.9792, 0.9734, 0.9603], ["Hf", 0.6507, 0.4928, 0.7191], ["O", 0.6824, 0.8305, 0.9608], ["O", 0.3393, 0.1809, 0.646], ["O", 0.3122, 0.6625, 0.6475], ["O", 0.3518, 0.1773, 0.96], ["O", 0.6822, 0.9071, 0.8063], ["Hf", 0.1734, 0.4986, 0.6723], ["O", 0.8391, 0.3327, 0.9164], ["Hf", 0.0177, 0.8511, 0.9319], ["O", 0.8248, 0.8295, 0.9131], ["O", 0.6482, 0.3033, 0.6444], ["O", 0.0526, 0.4922, 0.8351], ["Hf", 0.9938, 0.7131, 0.7719]]}, "structure_after_r2scan": {"lattice_angstrom": [[9.567, 5.524, 0.0], [-9.567, 5.524, 0.0], [0.0, 0.0, 46.214]], "sites_fractional": [["Ga", 0.0035, 0.502, 0.6069], ["Ga", 0.1675, 0.8333, 0.609], ["Ga", 0.9973, 0.9986, 0.6081], ["Ga", 0.1647, 0.3303, 0.6087], ["Ga", 0.3337, 0.6692, 0.6076], ["Ga", 0.3294, 0.1646, 0.6077], ["Ga", 0.5013, 0.5003, 0.6003], ["Ga", 0.6652, 0.8337, 0.6067], ["Ga", 0.4998, 0.0018, 0.6073], ["Ga", 0.6646, 0.3296, 0.6056], ["Ga", 0.8372, 0.6675, 0.6072], ["Ga", 0.8344, 0.1652, 0.6061], ["N", 0.1675, 0.6676, 0.5931], ["N", 0.3315, 0.9996, 0.5935], ["N", 0.1643, 0.1662, 0.5938], ["N", 0.3326, 0.4996, 0.5941], ["N", 0.4986, 0.8338, 0.5934], ["N", 0.499, 0.3321, 0.5927], ["N", 0.6696, 0.666, 0.5927], ["N", 0.832, 0.9986, 0.5925], ["N", 0.6668, 0.1646, 0.5924], ["N", 0.8335, 0.4988, 0.5937], ["N", 0.0025, 0.8346, 0.5936], ["N", 0.0026, 0.3354, 0.5931], ["Ga", 0.1665, 0.6674, 0.5512], ["Ga", 0.3325, 0.9992, 0.5515], ["Ga", 0.1659, 0.1664, 0.5516], ["Ga", 0.331, 0.4998, 0.5507], ["Ga", 0.4998, 0.8339, 0.5512], ["Ga", 0.4996, 0.3313, 0.5501], ["Ga", 0.669, 0.6684, 0.5502], ["Ga", 0.8337, 0.0002, 0.5509], ["Ga", 0.6666, 0.1654, 0.5507], ["Ga", 0.8339, 0.5002, 0.5512], ["Ga", 0.0015, 0.8344, 0.5515], ["Ga", 0.0004, 0.3338, 0.5512], ["N", 0.0, 0.5, 0.5371], ["N", 0.1667, 0.8333, 0.5371], ["N", 0.0, 0.0, 0.5371], ["N", 0.1667, 0.3333, 0.5371], ["N", 0.3333, 0.6667, 0.5371], ["N", 0.3333, 0.1667, 0.5371], ["N", 0.5, 0.5, 0.5371], ["N", 0.6667, 0.8333, 0.5371], ["N", 0.5, 0.0, 0.5371], ["N", 0.6667, 0.3333, 0.5371], ["N", 0.8333, 0.6667, 0.5371], ["N", 0.8333, 0.1667, 0.5371], ["Ga", 0.0, 0.5, 0.4947], ["Ga", 0.1667, 0.8333, 0.4947], ["Ga", 0.0, 0.0, 0.4947], ["Ga", 0.1667, 0.3333, 0.4947], ["Ga", 0.3333, 0.6667, 0.4947], ["Ga", 0.3333, 0.1667, 0.4947], ["Ga", 0.5, 0.5, 0.4947], ["Ga", 0.6667, 0.8333, 0.4947], ["Ga", 0.5, 0.0, 0.4947], ["Ga", 0.6667, 0.3333, 0.4947], ["Ga", 0.8333, 0.6667, 0.4947], ["Ga", 0.8333, 0.1667, 0.4947], ["N", 0.1667, 0.6667, 0.4809], ["N", 0.3333, 1.0, 0.4809], ["N", 0.1667, 0.1667, 0.4809], ["N", 0.3333, 0.5, 0.4809], ["N", 0.5, 0.8333, 0.4809], ["N", 0.5, 0.3333, 0.4809], ["N", 0.6667, 0.6667, 0.4809], ["N", 0.8333, 1.0, 0.4809], ["N", 0.6667, 0.1667, 0.4809], ["N", 0.8333, 0.5, 0.4809], ["N", 0.0, 0.8333, 0.4809], ["N", 1.0, 0.3333, 0.4809], ["Ga", 0.1667, 0.6667, 0.4385], ["Ga", 0.3333, 1.0, 0.4385], ["Ga", 0.1667, 0.1667, 0.4385], ["Ga", 0.3333, 0.5, 0.4385], ["Ga", 0.5, 0.8333, 0.4385], ["Ga", 0.5, 0.3333, 0.4385], ["Ga", 0.6667, 0.6667, 0.4385], ["Ga", 0.8333, 1.0, 0.4385], ["Ga", 0.6667, 0.1667, 0.4385], ["Ga", 0.8333, 0.5, 0.4385], ["Ga", 0.0, 0.8333, 0.4385], ["Ga", 1.0, 0.3333, 0.4385], ["N", 0.0, 0.5, 0.4247], ["N", 0.1667, 0.8333, 0.4247], ["N", 0.0, 0.0, 0.4247], ["N", 0.1667, 0.3333, 0.4247], ["N", 0.3333, 0.6667, 0.4247], ["N", 0.3333, 0.1667, 0.4247], ["N", 0.5, 0.5, 0.4247], ["N", 0.6667, 0.8333, 0.4247], ["N", 0.5, 0.0, 0.4247], ["N", 0.6667, 0.3333, 0.4247], ["N", 0.8333, 0.6667, 0.4247], ["N", 0.8333, 0.1667, 0.4247], ["Ga", 0.0, 0.5, 0.3823], ["Ga", 0.1667, 0.8333, 0.3823], ["Ga", 0.0, 0.0, 0.3823], ["Ga", 0.1667, 0.3333, 0.3823], ["Ga", 0.3333, 0.6667, 0.3823], ["Ga", 0.3333, 0.1667, 0.3823], ["Ga", 0.5, 0.5, 0.3823], ["Ga", 0.6667, 0.8333, 0.3823], ["Ga", 0.5, 0.0, 0.3823], ["Ga", 0.6667, 0.3333, 0.3823], ["Ga", 0.8333, 0.6667, 0.3823], ["Ga", 0.8333, 0.1667, 0.3823], ["N", 0.1667, 0.6667, 0.3685], ["N", 0.3333, 1.0, 0.3685], ["N", 0.1667, 0.1667, 0.3685], ["N", 0.3333, 0.5, 0.3685], ["N", 0.5, 0.8333, 0.3685], ["N", 0.5, 0.3333, 0.3685], ["N", 0.6667, 0.6667, 0.3685], ["N", 0.8333, 1.0, 0.3685], ["N", 0.6667, 0.1667, 0.3685], ["N", 0.8333, 0.5, 0.3685], ["N", 0.0, 0.8333, 0.3685], ["N", 1.0, 0.3333, 0.3685], ["H", 0.3333, 1.0, 0.3464], ["H", 0.1667, 0.1667, 0.3464], ["H", 0.3333, 0.5, 0.3464], ["H", 0.5, 0.8333, 0.3464], ["H", 0.6667, 0.6667, 0.3464], ["H", 0.6667, 0.1667, 0.3464], ["H", 0.8333, 0.5, 0.3464], ["H", 0.0, 0.8333, 0.3464], ["H", 1.0, 0.3333, 0.3464], ["Ga", 0.0021, 0.5017, 0.9998], ["Ga", 0.1679, 0.834, 0.0002], ["Ga", 0.0023, 0.0014, 0.0006], ["Ga", 0.1629, 0.3317, 0.9968], ["Ga", 0.3336, 0.6672, 0.0008], ["Ga", 0.3338, 0.1671, 1.0], ["Ga", 0.4973, 0.4974, 0.0014], ["Ga", 0.6674, 0.8344, 0.0013], ["Ga", 0.5001, 0.0011, 0.0], ["Ga", 0.6669, 0.3338, 0.0005], ["Ga", 0.8341, 0.6675, 0.0002], ["Ga", 0.835, 0.169, 0.0014], ["N", 0.1659, 0.668, 0.0143], ["N", 0.3327, 0.9996, 0.0139], ["N", 0.1677, 0.1672, 0.0135], ["N", 0.3312, 0.4981, 0.0134], ["N", 0.5019, 0.8354, 0.014], ["N", 0.501, 0.333, 0.0143], ["N", 0.6668, 0.6661, 0.0139], ["N", 0.8353, 0.0014, 0.0142], ["N", 0.6673, 0.1681, 0.0142], ["N", 0.834, 0.5012, 0.0135], ["N", 0.0005, 0.8331, 0.0137], ["N", 0.9991, 0.3358, 0.0141], ["Ga", 0.1662, 0.6668, 0.0562], ["Ga", 0.3332, 0.0, 0.056], ["Ga", 0.1671, 0.1675, 0.0556], ["Ga", 0.3321, 0.499, 0.0557], ["Ga", 0.5001, 0.8339, 0.0561], ["Ga", 0.5001, 0.333, 0.0563], ["Ga", 0.6668, 0.6664, 0.0562], ["Ga", 0.8339, 0.0005, 0.0564], ["Ga", 0.6667, 0.1669, 0.0562], ["Ga", 0.8338, 0.5001, 0.0559], ["Ga", 0.0003, 0.8334, 0.0561], ["Ga", 0.0006, 0.3341, 0.0559], ["N", 0.0, 0.5, 0.07], ["N", 0.1667, 0.8333, 0.07], ["N", 0.0, 0.0, 0.07], ["N", 0.1667, 0.3333, 0.07], ["N", 0.3333, 0.6667, 0.07], ["N", 0.3333, 0.1667, 0.07], ["N", 0.5, 0.5, 0.07], ["N", 0.6667, 0.8333, 0.07], ["N", 0.5, 0.0, 0.07], ["N", 0.6667, 0.3333, 0.07], ["N", 0.8333, 0.6667, 0.07], ["N", 0.8333, 0.1667, 0.07], ["Ga", 0.0, 0.5, 0.1124], ["Ga", 0.1667, 0.8333, 0.1124], ["Ga", 0.0, 0.0, 0.1124], ["Ga", 0.1667, 0.3333, 0.1124], ["Ga", 0.3333, 0.6667, 0.1124], ["Ga", 0.3333, 0.1667, 0.1124], ["Ga", 0.5, 0.5, 0.1124], ["Ga", 0.6667, 0.8333, 0.1124], ["Ga", 0.5, 0.0, 0.1124], ["Ga", 0.6667, 0.3333, 0.1124], ["Ga", 0.8333, 0.6667, 0.1124], ["Ga", 0.8333, 0.1667, 0.1124], ["N", 0.1667, 0.6667, 0.1262], ["N", 0.3333, 1.0, 0.1262], ["N", 0.1667, 0.1667, 0.1262], ["N", 0.3333, 0.5, 0.1262], ["N", 0.5, 0.8333, 0.1262], ["N", 0.5, 0.3333, 0.1262], ["N", 0.6667, 0.6667, 0.1262], ["N", 0.8333, 1.0, 0.1262], ["N", 0.6667, 0.1667, 0.1262], ["N", 0.8333, 0.5, 0.1262], ["N", 0.0, 0.8333, 0.1262], ["N", 1.0, 0.3333, 0.1262], ["Ga", 0.1667, 0.6667, 0.1686], ["Ga", 0.3333, 1.0, 0.1686], ["Ga", 0.1667, 0.1667, 0.1686], ["Ga", 0.3333, 0.5, 0.1686], ["Ga", 0.5, 0.8333, 0.1686], ["Ga", 0.5, 0.3333, 0.1686], ["Ga", 0.6667, 0.6667, 0.1686], ["Ga", 0.8333, 1.0, 0.1686], ["Ga", 0.6667, 0.1667, 0.1686], ["Ga", 0.8333, 0.5, 0.1686], ["Ga", 0.0, 0.8333, 0.1686], ["Ga", 1.0, 0.3333, 0.1686], ["N", 0.0, 0.5, 0.1824], ["N", 0.1667, 0.8333, 0.1824], ["N", 0.0, 0.0, 0.1824], ["N", 0.1667, 0.3333, 0.1824], ["N", 0.3333, 0.6667, 0.1824], ["N", 0.3333, 0.1667, 0.1824], ["N", 0.5, 0.5, 0.1824], ["N", 0.6667, 0.8333, 0.1824], ["N", 0.5, 0.0, 0.1824], ["N", 0.6667, 0.3333, 0.1824], ["N", 0.8333, 0.6667, 0.1824], ["N", 0.8333, 0.1667, 0.1824], ["Ga", 0.0, 0.5, 0.2248], ["Ga", 0.1667, 0.8333, 0.2248], ["Ga", 0.0, 0.0, 0.2248], ["Ga", 0.1667, 0.3333, 0.2248], ["Ga", 0.3333, 0.6667, 0.2248], ["Ga", 0.3333, 0.1667, 0.2248], ["Ga", 0.5, 0.5, 0.2248], ["Ga", 0.6667, 0.8333, 0.2248], ["Ga", 0.5, 0.0, 0.2248], ["Ga", 0.6667, 0.3333, 0.2248], ["Ga", 0.8333, 0.6667, 0.2248], ["Ga", 0.8333, 0.1667, 0.2248], ["N", 0.1667, 0.6667, 0.2386], ["N", 0.3333, 1.0, 0.2386], ["N", 0.1667, 0.1667, 0.2386], ["N", 0.3333, 0.5, 0.2386], ["N", 0.5, 0.8333, 0.2386], ["N", 0.5, 0.3333, 0.2386], ["N", 0.6667, 0.6667, 0.2386], ["N", 0.8333, 1.0, 0.2386], ["N", 0.6667, 0.1667, 0.2386], ["N", 0.8333, 0.5, 0.2386], ["N", 0.0, 0.8333, 0.2386], ["N", 1.0, 0.3333, 0.2386], ["H", 0.3333, 1.0, 0.2607], ["H", 0.1667, 0.1667, 0.2607], ["H", 0.3333, 0.5, 0.2607], ["H", 0.5, 0.8333, 0.2607], ["H", 0.6667, 0.6667, 0.2607], ["H", 0.6667, 0.1667, 0.2607], ["H", 0.8333, 0.5, 0.2607], ["H", 0.0, 0.8333, 0.2607], ["H", 1.0, 0.3333, 0.2607], ["Hf", 0.2496, 0.1108, 0.7624], ["Hf", 0.9507, 0.9273, 0.7324], ["O", 0.7225, 0.3761, 0.7484], ["O", 0.8522, 0.1801, 0.7477], ["O", 0.3889, 0.6612, 0.7572], ["O", 0.0041, 0.6738, 0.9146], ["O", 0.8712, 0.5584, 0.8004], ["O", 0.486, 0.0058, 0.6469], ["O", 0.6769, 0.3392, 0.9596], ["O", 0.6736, 0.6678, 0.6982], ["O", 0.9835, 0.1413, 0.909], ["Hf", 0.4743, 0.3233, 0.9328], ["O", 0.9983, 0.5834, 0.74], ["Hf", 0.7896, 0.0906, 0.7877], ["O", 0.1104, 0.9013, 0.7506], ["O", 0.1262, 0.308, 0.9597], ["Hf", 0.8412, 0.008, 0.9372], ["O", 0.7576, 0.2457, 0.8056], ["O", 0.5377, 0.3481, 0.6957], ["O", 0.184, 0.5144, 0.9116], ["O", 0.1612, 0.3358, 0.8672], ["O", 0.6643, 0.5006, 0.9162], ["Hf", 0.5893, 0.2316, 0.7769], ["O", 0.5837, 0.6148, 0.7989], ["O", 0.6665, 0.9975, 0.9152], ["Hf", 0.3245, 0.4915, 0.8869], ["O", 0.998, 0.3527, 0.6933], ["Hf", 0.142, 0.1462, 0.8854], ["Mg", 0.6971, 0.0171, 0.7182], ["O", 0.5138, 0.494, 0.9611], ["Mg", 0.4073, 0.4939, 0.7772], ["Mg", 0.9885, 0.1565, 0.6698], ["Hf", 0.1394, 0.9517, 0.8315], ["O", 0.6525, 0.8476, 0.746], ["O", 0.308, 0.5481, 0.7065], ["Hf", 0.5315, 0.713, 0.8336], ["O", 0.1753, 0.677, 0.696], ["O", 0.3337, 0.3232, 0.9052], ["Hf", 0.87, 0.4233, 0.8269], ["Mg", 0.341, 0.0079, 0.9358], ["O", 0.7195, 0.2026, 0.7005], ["O", 0.1657, 0.8419, 0.9589], ["O", 0.8349, 0.7212, 0.7547], ["O", 0.9829, 0.8373, 0.8049], ["O", 0.834, 0.6662, 0.959], ["O", 0.4374, 0.1884, 0.7496], ["Hf", 0.6543, 0.6603, 0.9375], ["O", 0.9016, 0.9868, 0.7714], ["O", 0.2146, 0.1687, 0.8423], ["O", 0.1676, 0.8112, 0.6487], ["O", 0.181, 0.6922, 0.7816], ["Mg", 0.0605, 0.2328, 0.7596], ["O", 0.1581, 0.336, 0.6488], ["Hf", 0.8893, 0.366, 0.7302], ["O", 0.1097, 0.1248, 0.7328], ["Mg", 0.8142, 0.8479, 0.8699], ["Mg", 0.512, 0.847, 0.7754], ["O", 0.8514, 0.1839, 0.6454], ["O", 0.2725, 0.0382, 0.7992], ["O", 0.2451, 0.2839, 0.7815], ["Hf", 0.1897, 0.6713, 0.9344], ["O", 0.661, 0.8074, 0.6449], ["O", 0.0859, 0.4147, 0.7492], ["O", 0.1755, 0.0125, 0.9122], ["Hf", 0.0037, 0.6812, 0.6758], ["O", 0.0042, 0.5211, 0.9593], ["O", 0.0034, 0.5059, 0.648], ["O", 0.5215, 0.5157, 0.7418], ["O", 0.5076, 0.8448, 0.6997], ["O", 0.0118, 0.9618, 0.8647], ["O", 0.8583, 0.6853, 0.647], ["O", 0.3382, 0.8422, 0.9123], ["O", 0.3118, 0.519, 0.8143], ["O", 0.7482, 0.72, 0.8372], ["O", 0.9886, 0.2196, 0.8037], ["O", 0.8547, 0.9876, 0.699], ["Hf", 0.8121, 0.8269, 0.6694], ["O", 0.4312, 0.7971, 0.8135], ["Hf", 0.8403, 0.4988, 0.9319], ["O", 0.8438, 0.4916, 0.6945], ["O", 0.5079, 0.1774, 0.9142], ["Hf", 0.7853, 0.7918, 0.7923], ["Hf", 0.8203, 0.3224, 0.6672], ["O", 0.3212, 0.6821, 0.9625], ["Hf", 0.5, 0.8259, 0.8967], ["O", 0.4983, 0.6585, 0.9128], ["Hf", 0.6596, 0.1623, 0.9347], ["Hf", 0.6322, 0.5016, 0.834], ["Hf", 0.1738, 0.317, 0.8227], ["Hf", 0.2013, 0.6083, 0.74], ["O", 0.8155, 0.1474, 0.961], ["O", 0.972, 0.9948, 0.6471], ["O", 0.487, 0.5188, 0.8569], ["Hf", 0.4748, 0.1766, 0.6727], ["O", 0.3613, 0.0043, 0.6954], ["O", 0.5576, 0.3432, 0.8064], ["O", 0.7553, 0.4505, 0.8554], ["O", 0.5057, 0.0279, 0.9611], ["O", 0.3647, 0.6765, 0.8646], ["O", 0.1857, 0.8074, 0.8418], ["Mg", 0.026, 0.3351, 0.9296], ["Hf", 0.2318, 0.673, 0.8242], ["Hf", 0.5207, 0.6849, 0.7212], ["O", 0.9643, 0.8108, 0.6974], ["O", 0.5932, 0.0489, 0.7715], ["Hf", 0.362, 0.8512, 0.6749], ["O", 0.6379, 0.8538, 0.8656], ["O", 0.9794, 0.9724, 0.9605], ["Hf", 0.6637, 0.4945, 0.7202], ["O", 0.6837, 0.8286, 0.9612], ["O", 0.3454, 0.184, 0.6463], ["O", 0.3197, 0.663, 0.6474], ["O", 0.3542, 0.1765, 0.9606], ["O", 0.6902, 0.8977, 0.8068], ["Hf", 0.1829, 0.4992, 0.6725], ["O", 0.8402, 0.3308, 0.9169], ["Hf", 0.0198, 0.8512, 0.9319], ["O", 0.8261, 0.8281, 0.9135], ["O", 0.6557, 0.304, 0.6451], ["O", 0.0662, 0.4813, 0.8336], ["Hf", 0.0077, 0.7112, 0.7722]]}, "definitions": "The barrier for holes is the channel's valence edge less the insulator's, and that for electrons is the insulator's conduction edge less the channel's. By our own rule, the glass's valence edge passes over one filled level for every 20 anions, which in oxides usually puts it 0.2 to 0.7 eV under the highest, and with nitrogen can put it further. Its conduction edge passes over up to as many empty levels that are spread over fewer than ten atoms.", "notes_on_the_results": {"known_limit": "Against 12 measured cases on GaN and SiC, ten of this method's conduction edges were within about 0.8 eV, as often high as low. MgO's was about 3 eV too low, and that of an oxide of Al and Ti 1.5 eV too high. So a change in the barrier for electrons between insulators was no better than predicting none. "}, "run_times": ["r²SCAN and HSE06 on the channel's crystal (4 atoms): 11 s on 16 vCPUs (Intel Xeon).", "melt, quench and vibrations of the glass with PET-MAD, 6 runs (98 atoms): 1,162 to 2,651 s each on 4 vCPUs (AMD EPYC, Intel Xeon).", "r²SCAN relaxation of the glass in the DFT code, 6 runs (98 atoms): 187 to 298 s each on 16 vCPUs (AMD EPYC).", "levels of the glass in the DFT code, once with HSE06 and twice with dielectric-dependent PBE0, 6 runs (98 atoms): 358 to 426 s each on 16 vCPUs (AMD EPYC).", "melt and quench of the insulator on the channel with PET-MAD, 10 runs (289 atoms): 646 to 2,012 s each on 16 vCPUs (AMD EPYC, Intel Xeon).", "r²SCAN relaxation of the stack in the DFT code, 10 runs (379 atoms): 439 to 943 s each on 16 vCPUs (AMD EPYC, Intel Xeon)."]}